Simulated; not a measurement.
{"series": "Core levels after a step on bare Ru(0001): BL₃ dissociates at its bond to L", "what_changes": "the ligand L", "about": "These values are gathered from the members' own records, and the series may have further members that aren't given here. A pair of members is compared in the methods that have both. The methods disagree on it if two put it in opposite orders, each by more than any stated margin, and it's otherwise too close to tell if one is within that margin. Signs are counted likewise. A percentage is null where the mean size is within the margin. Agreement between methods doesn't show that they're right.", "quantities": [{"quantity": "B 1s binding energy from the Fermi level, in eV", "methods_and_checks": ["Plane-wave PAW DFT in VASP 6.6.1, as the difference of total energies with and without a core hole, corrected on a surface for the hole's periodic images. Each functional takes the same structure, which r²SCAN+rVV10 in our DFT code relaxed, mostly from a learned potential's proposal. Each element's binding energies are tied to one measured line, so the functionals' agreement on their size shows little, and it's their changes between members that test them. The runs have a frozen core, and on our test molecules r²SCAN's 2p shifts of Al, Si, P and S were on average 6 to 7% larger than all-electron PySCF's, by up to 0.6 eV, and some metals' were off by as large a share or more. A small shift whose initial- and final-state parts nearly cancel can be off by a larger one. A member with unlike atoms of an element gives the sort that its note names. Unless the quantity names an element, that atom can be of another element from one member to the next, as the one that binds comes first. Outside metals each face has its own zero, its vacuum level, so a change of binding energy between faces includes that of their potentials, and spectra wouldn't show it as it stands. Members can differ in their site and coverage, and their own records have the known errors."], "members": [{"member": "Cl", "note": "1s of B in BCl2, bonded to 2 Cl, and to 3 Ru of the surface; its sort is unchecked against measurements", "r²SCAN": 190.09, "RPBE": 190.41, "PBEsol": 190.39}, {"member": "H (monomer)", "note": "1s of B in BH2, bonded to 2 H, and to 3 Ru of the surface; its sort is unchecked against measurements", "r²SCAN": 188.42, "RPBE": 188.8, "PBEsol": 188.75}], "agreement": {"margin": 0.1, "all methods": {"on_each_member's_sign": {"agree": 2, "disagree": 0}, "on_each_pair's_order": {"agree": 1, "disagree": 0}}, "RPBE against r²SCAN": {"on_each_member's_sign": {"agree": 2, "disagree": 0}, "on_each_pair's_order": {"agree": 1, "disagree": 0}, "mean_difference": 0.35, "mean_absolute_difference_as_percent_of_the_mean_size": 0.2, "mean_absolute_difference_in_changes_between_members_as_percent_of_their_mean_size": 3.6}, "PBEsol against r²SCAN": {"on_each_member's_sign": {"agree": 2, "disagree": 0}, "on_each_pair's_order": {"agree": 1, "disagree": 0}, "mean_difference": 0.315, "mean_absolute_difference_as_percent_of_the_mean_size": 0.2, "mean_absolute_difference_in_changes_between_members_as_percent_of_their_mean_size": 1.8}}}, {"quantity": "shift from the substrate's own line, of a surface atom that the species has changed, in eV", "methods_and_checks": ["Plane-wave PAW DFT in VASP 6.6.1, as the difference of total energies with and without a core hole, corrected on a surface for the hole's periodic images. Each functional takes the same structure, which r²SCAN+rVV10 in our DFT code relaxed, mostly from a learned potential's proposal. Each element's binding energies are tied to one measured line, so the functionals' agreement on their size shows little, and it's their changes between members that test them. The runs have a frozen core, and on our test molecules r²SCAN's 2p shifts of Al, Si, P and S were on average 6 to 7% larger than all-electron PySCF's, by up to 0.6 eV, and some metals' were off by as large a share or more. A small shift whose initial- and final-state parts nearly cancel can be off by a larger one. A member with unlike atoms of an element gives the sort that its note names. Unless the quantity names an element, that atom can be of another element from one member to the next, as the one that binds comes first. Outside metals each face has its own zero, its vacuum level, so a change of binding energy between faces includes that of their potentials, and spectra wouldn't show it as it stands. Members can differ in their site and coverage, and their own records have the known errors."], "members": [{"member": "Cl", "note": "3d5/2 of surface Ru bonded to 9 Ru, and to B and Cl of the species; its sort is unchecked against measurements", "r²SCAN": -0.22, "RPBE": -0.21, "PBEsol": -0.2}, {"member": "H (monomer)", "note": "3d5/2 of surface Ru bonded to H and 9 Ru, and to B of the species; its sort is unchecked against measurements", "r²SCAN": -0.19, "RPBE": -0.19, "PBEsol": -0.19}], "agreement": {"margin": 0.1, "all methods": {"on_each_member's_sign": {"agree": 2, "disagree": 0}, "on_each_pair's_order": {"agree": 0, "disagree": 0, "too_close_to_tell": 1}}, "RPBE against r²SCAN": {"on_each_member's_sign": {"agree": 2, "disagree": 0}, "on_each_pair's_order": {"agree": 0, "disagree": 0, "too_close_to_tell": 1}, "mean_difference": 0.005, "mean_absolute_difference_as_percent_of_the_mean_size": 2.4, "mean_absolute_difference_in_changes_between_members_as_percent_of_their_mean_size": null}, "PBEsol against r²SCAN": {"on_each_member's_sign": {"agree": 2, "disagree": 0}, "on_each_pair's_order": {"agree": 0, "disagree": 0, "too_close_to_tell": 1}, "mean_difference": 0.01, "mean_absolute_difference_as_percent_of_the_mean_size": 4.9, "mean_absolute_difference_in_changes_between_members_as_percent_of_their_mean_size": null}}}]}